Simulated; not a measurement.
{"formula": "GeSi3", "space_group": "P-4m2", "property": "a dopant's or impurity's charge states, levels and formation energy", "of": {"defect": "Mo on Ge's site"}, "series": ["Guests on Ge's site in GeSi3 (P-4m2)", "Mo on Ge's site in different crystals"], "results": {"r²SCAN": {"method": {"name": "r²SCAN supercell at one k-point, searched from several starting structures in PBEsol, corrected for its size, and set against HSE06's band edges, with the energies of the states that are stable or nearly so from a larger supercell of 96 atoms at four k-points", "program": "VASP 6.6.1 for the supercells and the alignment of the band edges, and our DFT code for the host's permittivities, gap in HSE06 and competing phases, with our own scripts for the search, the relaxations and the size correction", "known_error": "As it's run here, against 33 measured levels of 4d and 5d metals on a site (21 in Si or Ge), this method was 0.18 eV off on average, or 14% of the gap (35% at worst), and mostly too high, where guessing mid-gap is 26% off. Any that it didn't find in the gap (5) count as at its edge. That passed our mark. For impurities of all sorts it missed our pass mark in Ge, since it lacked over a fifth of the levels and it often mistook the change from one guest to another: 29 levels were 24% of the gap off on average, and mostly too high. The tests of the method as it's run here weren't blind: the calculation, and our rules for which values count, were refined after results on those cases had been seen, though nothing was fitted to them. Formation energies were checked only for 8 interstitial 3d metals in Si, and were 0.43 eV (16%) from measured ones on average, and mostly too low.", "formation_energies": "They are VASP's, all lowered by 0.01 eV, which is our DFT code's difference from it on single points at a charge of 0, each with its own elements. That is because VASP's PAW files here are lighter."}, "values": {"host_band_gap_in_HSE06_eV": 0.92, "stable_charges": [0, -1], "further_charges_may_be_stable": true, "transition_levels": [{"charges": "0/-1", "above_valence_band_eV": 0.9, "below_conduction_band_eV": 0.02}], "formation_energy_with_fermi_level_at_valence_band_top_eV": {"0": 4.17, "-1": 5.07, "-2": 6.36}, "formation_energy_with_fermi_level_in_mid_gap_eV": 4.17, "growth_for_these_energies": {"favours_the_defect": "most", "chemical_potentials_from_elements_at_0_K_eV": {"Mo": -1.41, "Ge": 0.0}, "in_equilibrium_with": ["the phases into which the crystal would decompose, in its place", "elemental Ge", "elemental Si", "solid MoSi₂ from the Materials Project"]}, "unpaired_electrons": {"0": 2, "-1": 1}}, "bader_charges": {"method": "Bader's partition of r²SCAN's density in our DFT code, on VASP's structures and spins, in units of e. They are usually much smaller than formal charges.", "doubt": "For this defect, or for many in silicon, our DFT code warned of the partition, or left some electrons in basins without a nucleus. So all these charges may be far off.", "by_the_cell's_charge": {"0": {"guest": 0.29, "atom_that_it_replaces": -0.38, "nearest_neighbours": [{"element": "Si", "count": 4, "mean_charge": 0.04, "in_the_perfect_crystal": 0.17}]}, "−1": {"guest": 0.18, "atom_that_it_replaces": -0.38, "nearest_neighbours": [{"element": "Si", "count": 4, "mean_charge": 0.1, "in_the_perfect_crystal": 0.17}]}}}, "second_code": {"method": "Our DFT code repeated the stable states in r²SCAN as single points on VASP's structures and spins, with its own PAW files and its own energies of the elements. It then searched each for a lower electronic state, with the spin free and the atoms held. The structures, the band edges, any change in a larger supercell and any hydrogen-like estimate are taken from the first calculation, so those aren't checked.", "levels_above_valence_band": {"(0/−1)": {"VASP_eV": 0.9, "dft_eV": 0.9, "difference_as_percent_of_the_gap": 0.2}}, "formation_energy_from_the_elements_in_mid_gap": {"VASP_eV": 2.76, "dft_eV": 2.76, "difference_as_percent": -0.2}, "search_by_charge": {"0": "It found no state more than 0.05 eV lower.", "−1": "It found no state more than 0.05 eV lower."}}}, "HSE06": {"method": {"name": "HSE06 supercell at one k-point, with the atoms relaxed from where r²SCAN left them after a search in PBEsol, and corrected for its size, with r²SCAN's changes of energy in a larger supercell of 96 atoms at four k-points", "program": "Our DFT code, after the semilocal runs in VASP 6.6.1, with our own scripts for the search, the relaxations and the size correction", "known_error": "As it's run here, against 33 measured levels of 4d and 5d metals on a site (21 in Si or Ge), this method was 0.12 eV off on average, or 10% of the gap (32% at worst), and mostly too high, where guessing mid-gap is 26% off. Any that it didn't find in the gap (6) count as at its edge. That passed our mark. For impurities of all sorts it missed our pass mark in Ge, since it lacked over a fifth of the levels and it often mistook the change from one guest to another: 30 levels were 24% of the gap off on average, and mostly too high. The tests of the method as it's run here weren't blind: the calculation, and our rules for which values count, were refined after results on those cases had been seen, though nothing was fitted to them."}, "values": {"host_band_gap_eV": 0.91, "stable_charges": [0], "transition_levels": []}}, "DD-RSH-CAM": {"method": {"name": "DD-RSH-CAM supercell at one k-point, with the atoms relaxed from where r²SCAN left them after a search in PBEsol, and corrected for its size, with r²SCAN's changes of energy in a larger supercell of 96 atoms at four k-points", "program": "Our DFT code, after the semilocal runs in VASP 6.6.1, with our own scripts for the search, the relaxations and the size correction", "known_error": "As it's run here, against 31 measured levels of 4d and 5d metals on a site (21 in Si or Ge), this method was 0.17 eV off on average, or 13% of the gap (32% at worst), and mostly too high, where guessing mid-gap is 25% off. Any that it didn't find in the gap (6) count as at its edge. That passed our mark. It gave no value for 2 more. For impurities of all sorts it missed our pass mark in Ge, since it lacked over a fifth of the levels and it often mistook the change from one guest to another: 30 levels were 23% of the gap off on average, and mostly too high. The tests of the method as it's run here weren't blind: the calculation, and our rules for which values count, were refined after results on those cases had been seen, though nothing was fitted to them."}, "values": {"host_band_gap_eV": 0.86, "stable_charges": [0], "transition_levels": []}}}, "agreement": "The functionals r²SCAN, HSE06 and DD-RSH-CAM disagree on whether this defect can turn negative (an acceptor level): in r²SCAN it is stable at a charge of 0 and −1; in HSE06 and DD-RSH-CAM at 0. A level counts here however deep it is, and needn't dope the crystal. Further charges may be stable in r²SCAN. No level has a value in two of them. These results aren't independent: the hybrids start from r²SCAN's structures and spins, or from each other's, and try no other charge, and r²SCAN takes HSE06's band edges.", "formation_energy_from_the_elements_in_mid_gap": {"about": "The guest comes from its element at 0 K, and any atom that it replaces returns to its own, so no compound limits their chemical potentials. The Fermi level is in the middle of HSE06's gap, and each method has its own lowest charge there. The elements have r²SCAN's structures and magnetic orders in each method, but for weak moments and moves worth under 0.05 eV, and any change that r²SCAN found in a larger supercell is added in each. Unless it's noted otherwise, the r²SCAN and rev-vdW-DF2 values are VASP's, shifted by our DFT code's difference from it on single points in r²SCAN. The HSE06 value comes from the same code and supercells as its levels, with no dispersion forces. The rev-vdW-DF2 value comes from single points in VASP on r²SCAN's structures and spins, at each charge within 0.5 eV of the lowest in r²SCAN. HSE06's and rev-vdW-DF2's formation energies haven't been checked against measurements. HSE06's value rests on elemental Mo, and a hybrid is poorly suited to a metal with partly filled d bands.", "r²SCAN": {"program": "VASP, shifted towards our DFT code", "charge": 0, "energy_eV": 2.76}, "HSE06": {"program": "our DFT code", "charge": 0, "energy_eV": 2.91, "by_charge_with_fermi_level_at_valence_band_top_eV": {"0": 2.91}}, "rev-vdW-DF2": {"program": "VASP, shifted towards our DFT code", "charge": 0, "energy_eV": 3.05}, "agreement": {"on_the_sign": "they agree", "spread_eV": 0.29, "spread_as_percent_of_the_mean_size": 10}}, "explaining_quantities": {"about": "These are for the first supercell, and the charges that came out stable, except those whose energy is only an estimate. Each functional relaxes from the last one's structure, and stops once it's predicted to gain under 8 meV more (16 in r²SCAN, after its first step), so distances may be a few hundredths of an Å off its own minimum, or still the last one's. One k-point can split bonds that should be equal, by as much as 6% for a soft centre in a narrow gap, and so a splitting of that size doesn't show a real distortion. A guest's move off its site may be false too. Orbitals are Kohn–Sham ones at the supercell's one k-point, which misses the band edges, and count from that functional's own valence-band top with no correction for the cell's charge, so they aren't transition levels. The nearest atoms needn't all be bonded.", "host_band_edges_on_r²SCAN's_structure_with_the_mean_potentials_aligned": {"r²SCAN": {"valence_band_top_eV": 0.0, "conduction_band_bottom_eV": 0.57}, "HSE06": {"valence_band_top_eV": -0.23, "conduction_band_bottom_eV": 0.69}}, "host_static_permittivity_in_r²SCAN_principal_values": [12.4, 12.4, 12.4], "r²SCAN": {"moments_and_shares": "within VASP's atomic spheres", "nearest_atoms_of_the_replaced_atom_Å": {"Si": [2.39, 2.39, 2.4, 2.4]}, "by_charge": {"0": {"nearest_atoms_Å": {"Si": [2.45, 2.45, 2.46, 2.46]}, "guest_off_its_site_Å": 0.05, "largest_move_of_a_host_atom_Å": 0.1, "the_cell's_moment_μB": 2, "moment_on_the_guest_μB": 1.64, "highest_filled_orbital": {"eV": -0.38, "percent_on_the_guest": 10}, "lowest_empty_orbital": {"eV": 0.73, "percent_on_the_guest": 67}}, "-1": {"nearest_atoms_Å": {"Si": [2.41, 2.41, 2.42, 2.42]}, "guest_off_its_site_Å": 0.03, "largest_move_of_a_host_atom_Å": 0.05, "the_cell's_moment_μB": 1, "moment_on_the_guest_μB": 0.9, "highest_filled_orbital": {"eV": 0.41, "percent_on_the_guest": 73}, "lowest_empty_orbital": {"eV": 0.85, "percent_on_the_guest": 74}}}}, "HSE06": {"moments_and_shares": "Hirshfeld's and Voronoi's, in our DFT code", "nearest_atoms_of_the_replaced_atom_Å": {"Si": [2.39, 2.39, 2.4, 2.4]}, "by_charge": {"0": {"nearest_atoms_Å": {"Si": [2.44, 2.44, 2.45, 2.45]}, "guest_off_its_site_Å": 0.06, "largest_move_of_a_host_atom_Å": 0.09, "the_cell's_moment_μB": 2, "moment_on_the_guest_μB": 1.71, "highest_filled_orbital": {"eV": -0.41, "percent_on_the_guest": 4}, "lowest_empty_orbital": {"eV": 1.18, "percent_on_the_guest": 28}}}}, "DD-RSH-CAM": {"moments_and_shares": "Hirshfeld's and Voronoi's, in our DFT code", "nearest_atoms_of_the_replaced_atom_Å": {"Si": [2.39, 2.39, 2.4, 2.4]}, "by_charge": {"0": {"nearest_atoms_Å": {"Si": [2.43, 2.44, 2.44, 2.44]}, "guest_off_its_site_Å": 0.06, "largest_move_of_a_host_atom_Å": 0.09, "the_cell's_moment_μB": 2, "moment_on_the_guest_μB": 1.77, "highest_filled_orbital": {"eV": -0.4, "percent_on_the_guest": 5}, "lowest_empty_orbital": {"eV": 1.15, "percent_on_the_guest": 24}}}}}, "structure": {"host": {"relaxed_in": "r²SCAN", "relaxed_by": "our DFT code", "cell": {"a": 3.886, "c": 5.493}, "sites": [["Ge", "1a", 0, 0, 0], ["Si", "1c", 0.5, 0.5, 0.5], ["Si", "2g", 0, 0.5, 0.2549]], "starting_structure": "an ordered model of a disordered alloy, made by putting other elements into a structure from the Materials Project or the Crystallography Open Database and relaxing it with the learned potential PET-OMat"}, "defect_in_r²SCAN": {"supercell_vectors_Å": [[-3.886, -7.771, -5.493], [3.886, -7.771, 5.493], [-7.771, 3.886, 5.493]], "the_16_nearest_atoms_from_the_guest_by_charge_Å": {"0": [["Si", -0.01, 2.0, 1.41], ["Si", -0.01, -2.01, 1.4], ["Si", 1.95, -0.01, -1.5], ["Si", -1.96, -0.01, -1.49], ["Ge", 3.87, -0.01, -0.03], ["Si", 1.95, 1.95, 2.71], ["Ge", 0.0, 3.87, -0.07], ["Si", 1.95, -1.97, 2.71], ["Si", -1.97, 1.94, 2.72], ["Ge", -3.89, -0.02, -0.05], ["Ge", 0.0, -3.89, -0.07], ["Si", -1.97, -1.97, 2.72], ["Si", -1.95, 1.95, -2.82], ["Si", 1.95, 1.94, -2.83], ["Si", 1.94, -1.97, -2.82], ["Si", -1.96, -1.97, -2.81]], "-1": [["Si", 0.02, 1.91, 1.46], ["Si", 0.01, -1.92, 1.45], ["Si", 1.97, 0.0, -1.41], ["Si", -1.95, -0.02, -1.43], ["Ge", 0.01, 3.85, 0.03], ["Ge", 0.01, -3.86, 0.03], ["Ge", -3.88, -0.01, 0.01], ["Si", -1.95, 1.95, -2.74], ["Si", 1.96, 1.95, -2.74], ["Si", 1.97, -1.96, -2.73], ["Ge", 3.9, 0.0, 0.03], ["Si", -1.95, -1.98, -2.74], ["Si", -1.93, 1.95, 2.78], ["Si", -1.94, -1.95, 2.79], ["Si", 1.96, -1.96, 2.78], ["Si", 1.97, 1.95, 2.78]]}}}, "notes": {"on all the methods": ["Charges from +2 to −2 were calculated, in a supercell of 48 atoms whose images lie 10.3 Å apart. There, at one mean-value k-point, away from Γ, VASP relaxed 44 defect structures with PBEsol, and then, with r²SCAN, the best at each charge that the defect held. A relaxation stops, often at its first step in the second functional, once it is predicted to gain under 4 meV more in the first or 8 meV in the second (16 after its first step), and that gain is counted. One that runs out of steps may have up to 50 meV left. The size correction (after Kumagai and Oba) uses a static permittivity of 12.4. Of the structures in PBEsol, 20 began from random distortions, at charges of 0, −1 and −2. Where PBEsol left other forms near the best there, the lowest few were relaxed in r²SCAN too. Next, one in PBEsol began from the best structure of a nearby charge. Of the forms from PBEsol, the best with the guest on its site was also relaxed in r²SCAN, however high it lay, at +2. That stage found no clearly lower state that is counted.", "Only the nearest neighbours are listed, so longer bonds may be left out.", "Every value leaves out spin–orbit coupling, which in r²SCAN narrows the host's gap by 0.04 eV (7%).", "The host was relaxed with its symmetry kept. On a coarser k-mesh that both codes took, VASP's gap with the supercell's PAW files differs from our DFT code's in HSE06 by +0.010 eV (+1.1%), and in DD-RSH-CAM by +0.031 eV (+3.5%).", "DD-RSH-CAM's share of exact exchange comes from the electronic permittivity in r²SCAN, and wasn't made self-consistent. Fitted to the screening in the random-phase approximation on r²SCAN's bands, its inverse range is 1.23 Å⁻¹.", "The search can still miss a lower structure. In 91 settled defects of a random sample, twelve further random starting structures at each charge that they held lowered the least energy at some Fermi level by over 0.1 eV in 11, in r²SCAN's first supercell. The median of those falls was 0.4 eV (17% of the gap), and the largest 1.9 eV. Counting unstable charges too, 27 of 424 states fell by over 0.1 eV. This record's values include no such further random structures.", "To scale any error here, 0.1 eV is 11% of this crystal's gap in HSE06. The tests and other runs of ours that the methods' notes cite mostly used earlier builds of the programs."], "on r²SCAN": ["Aligned by the mean electrostatic potential, HSE06's valence-band top lies 0.23 eV below r²SCAN's, and its conduction-band bottom 0.12 eV above r²SCAN's, whose gap is 0.57 eV with the supercell's settings. Unless it is said below, a deep level stays put while those edges move, so its depth changes by that edge's shift.", "With r²SCAN, VASP also relaxed the states that are stable or nearly so in a larger supercell, of 96 atoms whose images lie 13.5 Å apart, and corrected them likewise. That changed their energies by +0.19 eV at 0 and +0.17 eV at −1. In that cell they and the perfect crystal were last relaxed with four k-points in place of one, which by itself changed their energies by up to 0.09 eV. The results include those changes, while the structures are the first cell's. Any other charge takes the change of the nearest one that was repeated. Counting from the valence-band top, the first cell alone gave (0/−1) at 0.91 eV. A still larger cell might move the formation energy by up to as much again, either way.", "At a charge of 0, with two unpaired electrons and 85% of the atoms' spin on one Mo, it has 4 Si at 2.45 Å, where Ge had 4 Si at 2.39 Å. At a charge of −1, with one unpaired electron and 84% of the atoms' spin on one Mo, it has 4 Si at 2.41 Å, where Ge had 4 Si at 2.39 Å.", "These energies put the crystal 8 meV per atom above its competing phases of other formulas, which is within the functional's error, so it is taken as level with them, which narrows the chemical potentials' range or fixes them.", "Where Mo has a partly filled d or f shell, its levels are less sure, since r²SCAN misplaces such a shell. At a charge of +2 a state with two unpaired electrons lay lowest in PBEsol, but had some of its charge in a band. So the one that was kept, with no unpaired electrons, may be an excited state, and that charge more stable than it seems.", "With the Fermi level at the valence-band top, the formation energy is 5.30 eV at a charge of +2. By these runs that charge is never stable, and in a larger cell the defect may not keep it.", "At a charge of −2, where it isn't stable, the last carriers may be the band's own, which only so small a cell holds near the defect. The level (0/−1) lies inside r²SCAN's own conduction band, and would leave the gap if it moved with that edge to HSE06's. The level (0/−1) lies so near the conduction-band bottom that the charge −1 may not be stable.", "The chemical potentials rest on energies at 0 K in r²SCAN, by our DFT code, of the elements, the host and any competing phases, each relaxed within its symmetry and searched for lower magnetic states in small cells. Those phases were picked from lists of known and predicted crystals by earlier calculations and learned potentials' estimates, so one may have been missed. Unmeasured cells that seem to be only the host with a little of the guest weren't counted."], "on HSE06": ["Our DFT code then relaxed the perfect cell and five of the defect's structures in HSE06, on the same lattice. The perfect cell's atoms hardly moved. The valence-band top and the gap of 0.91 eV are HSE06's by our DFT code for the crystal's own cell, whose atoms were relaxed likewise, but on a k-mesh and with its symmetry kept. That narrowed the gap by 0.01 eV.", "At each structure's end our DFT code searched for a lower electronic state, with the net spin free. The atoms were held in that search, so it can miss a state that is lower only once they have moved. For the states that count it found none more than 0.03 eV lower.", "With r²SCAN, VASP also relaxed the states that are stable or nearly so in a larger supercell, of 96 atoms whose images lie 13.5 Å apart, and corrected them likewise. That changed their energies by +0.19 eV at 0 and +0.17 eV at −1. In that cell they and the perfect crystal were last relaxed with four k-points in place of one, which by itself changed their energies by up to 0.09 eV. HSE06 wasn't run in that cell, and its energies at those charges are given the same changes. Any other charge takes the change of the nearest one that was repeated.", "The defect is neutral at every Fermi level, with no level found in the gap. No positive state was found to be stable in the gap. No negative state was found to be stable in the gap (though the crossing (0/−1) lies only 0.01 eV inside the conduction band).", "Counting from the valence-band top, the study from r²SCAN's energies, in HSE06's gap of 0.92 eV on r²SCAN's structure, has (0/−1) at 0.90 eV.", "At a charge of 0, with two unpaired electrons and 85% of the atoms' spin on one Mo, it has 4 Si at 2.44 Å, where Ge had 4 Si at 2.39 Å.", "The defect's own relaxation in HSE06 gained 0.02 eV at +2, 0.00 eV at 0, 0.00 eV at −1 and 0.01 eV at −2.", "Where Mo has a partly filled d or f shell, its levels are less sure, since its starting structures and spins come from semilocal functionals, and a hybrid too can misplace such a shell."], "on DD-RSH-CAM": ["Our DFT code then relaxed the perfect cell and five of the defect's structures in DD-RSH-CAM, on the same lattice. The perfect cell's atoms hardly moved. The valence-band top and the gap of 0.86 eV are DD-RSH-CAM's by our DFT code for the crystal's own cell, whose atoms were relaxed likewise, but on a k-mesh and with its symmetry kept. That narrowed the gap by 0.03 eV. DD-RSH-CAM's share of exact exchange falls from 100% at short range to 8% at long range, which is the inverse of the crystal's electronic permittivity, and is half way between at 0.4 Å.", "At each structure's end our DFT code searched for a lower electronic state, with the net spin free. The atoms were held in that search, so it can miss a state that is lower only once they have moved. For the states that count it found none more than 0.03 eV lower.", "With r²SCAN, VASP also relaxed the states that are stable or nearly so in a larger supercell, of 96 atoms whose images lie 13.5 Å apart, and corrected them likewise. That changed their energies by +0.19 eV at 0 and +0.17 eV at −1. In that cell they and the perfect crystal were last relaxed with four k-points in place of one, which by itself changed their energies by up to 0.09 eV. DD-RSH-CAM wasn't run in that cell, and its energies at those charges are given the same changes. Any other charge takes the change of the nearest one that was repeated.", "The defect is neutral at every Fermi level, with no level found in the gap. No positive state was found to be stable in the gap. No negative state was found to be stable in the gap (though the crossing (0/−1) lies only 0.07 eV inside the conduction band).", "Counting from the valence-band top, the study from r²SCAN's energies, in HSE06's gap of 0.9 eV, has (0/−1) at 0.90 eV. That puts (0/−1) 0.02 eV below HSE06's conduction-band bottom.", "At a charge of 0, with two unpaired electrons and 88% of the atoms' spin on one Mo, it has 4 Si at 2.44 Å, where Ge had 4 Si at 2.39 Å.", "The defect's own relaxation in DD-RSH-CAM gained 0.02 eV at +2, 0.01 eV at 0, 0.01 eV at −1 and 0.01 eV at −2.", "Where Mo has a partly filled d or f shell, its levels are less sure, since its starting structures and spins come from semilocal functionals, and a hybrid too can misplace such a shell."]}, "run_times": ["HSE06 single point, with a search for lower states, in our DFT code (48 atoms): 65 s on 8 vCPUs (AMD EPYC).", "HSE06 relaxation, with a search for lower states, in our DFT code, 6 runs (48 atoms): 29 to 404 s each on 8 vCPUs (AMD EPYC, Intel Xeon).", "HSE06 band edges of the host in our DFT code (4 atoms): 4 s on 16 vCPUs (AMD EPYC).", "HSE06 relaxation of the host's own cell in our DFT code (4 atoms): 11 s on 8 vCPUs (Intel Xeon).", "HSE06 band edges of the host in our DFT code (4 atoms): 14 s on 8 vCPUs (Intel Xeon).", "DD-RSH-CAM single point, with a search for lower states, in our DFT code (48 atoms): 68 s on 8 vCPUs (AMD EPYC).", "DD-RSH-CAM relaxation, with a search for lower states, in our DFT code, 6 runs (48 atoms): 33 to 855 s each on 8 vCPUs (AMD EPYC, Intel Xeon).", "DD-RSH-CAM band edges of the host in our DFT code (4 atoms): 4 s on 16 vCPUs (AMD EPYC).", "DD-RSH-CAM relaxation of the host's own cell in our DFT code (4 atoms): 11 s on 8 vCPUs (AMD EPYC).", "DD-RSH-CAM band edges of the host in our DFT code (4 atoms): 12 s on 8 vCPUs (Intel Xeon).", "HSE06 single point of a reference in our DFT code, 2 runs (1 to 2 atoms): 11 to 16 s each on 8 vCPUs (AMD EPYC).", "r²SCAN single point, with a search for lower states, in our DFT code, 3 runs (48 atoms): 51 to 80 s each on 8 vCPUs (AMD EPYC, Intel Xeon).", "r²SCAN single point of a reference in our DFT code, 2 runs (1 to 2 atoms): 3 to 4 s each on 8 vCPUs (AMD EPYC)."]}